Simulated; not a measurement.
{"formula": "BaLaMnSnO6", "space_group": "Cm", "property": "dielectric response", "method": {"name": "r²SCAN+U (U = 1.7 eV on Mn) finite displacements for the vibrations and the Born charges, by forces and Berry phases, and HSE06 perturbation theory for the electronic permittivity, at 0 K, in its magnetic order", "program": "dft", "known_error": "In our tests of this method on magnetic insulators in which HSE06 gave a value, most of them with a U, the electronic permittivity was typically 5% from the measured one (12 crystals, whose mean errors reached 10%), and the static one typically 7% (15, many measured at room temperature, whose mean errors reached 21%)."}, "notes": ["Perturbation theory here doesn't take r²SCAN with spin, so the electronic permittivity is HSE06's, on the same structure.", "The indices and the reflectance, at normal incidence, hold well below the gap and above the vibrations, and the polarisability is by Clausius and Mossotti's relation. A single permittivity is a mean over directions, and the single index and the reflectance follow from the mean electronic permittivity. The principal indices are listed lowest first, and the birefringence is their spread.", "Tensors have x along a and y in the plane of a and b, and a Born tensor is that of the atom at its site's listed position, with a row for each direction of the field. An element's sites are numbered in the structure's order.", "The listed frequencies are harmonic, at Γ and transverse, with each degenerate set given once, and a negative one is imaginary. Stability away from Γ wasn't calculated.", "The values leave out spin–orbit coupling.", "The remaining notes are on the crystal's structure and ground state.", "In our tests on oxides, the gap in r²SCAN with a U missed measured ones by 0.5 eV on average, and was about as often too wide as too narrow.", "r²SCAN+U can choose the wrong magnetic order, or give one to a crystal that really has none."], "caution": "Some of these results are doubtful; see the notes after them.", "structure": {"cell": {"a": 10.02, "b": 5.616, "c": 5.641, "beta": 122.98}, "sites": [["Ba", "2a", 0, 0, 0], ["La", "2a", 0.495, 0, 0.4756], ["Mn", "2a", 0.7513, 0, 0.2525], ["Sn", "2a", 0.2482, 0, 0.7442], ["O", "2a", 0.0096, 0, 0.5492], ["O", "2a", 0.4839, 0, 0.89], ["O", "4b", 0.2105, 0.2702, 0.4616], ["O", "4b", 0.2858, 0.244, 0.0557]], "relaxed_in": "r²SCAN+U (U = 1.7 eV on Mn)", "starting_structure": "a calculated one from the Alexandria database"}, "values": {"static_permittivity": null, "electronic_permittivity": 4.66, "ionic_permittivity": null, "refractive_index": 2.16, "principal_refractive_indices": [2.089, 2.176, 2.207], "birefringence": 0.119, "reflectance_below_the_gap": 0.134, "electronic_polarisability_Å3_per_formula_unit": 17.5, "static_permittivity_tensor": null, "electronic_permittivity_tensor": [[4.68, 0, -0.25], [0, 4.74, 0], [-0.25, 0, 4.56]], "born_charges_e": [{"site": "Ba", "mean": 2.74, "tensor": [[2.76, 0, -0.18], [0, 2.67, 0], [-0.17, 0, 2.78]]}, {"site": "La", "mean": 4.28, "tensor": [[4.47, 0, -0.18], [0, 4.19, 0], [-0.22, 0, 4.18]]}, {"site": "Mn", "mean": 3.43, "tensor": [[3.46, 0, -0.5], [0, 3.74, 0], [-0.64, 0, 3.09]]}, {"site": "Sn", "mean": 4.58, "tensor": [[3.97, 0, -0.7], [0, 4.9, 0], [-0.34, 0, 4.85]]}, {"site": "O1", "mean": -2.42, "tensor": [[-2.5, 0, 0.02], [0, -2.42, 0], [-0.19, 0, -2.33]]}, {"site": "O2", "mean": -2.52, "tensor": [[-2.87, 0, 0.3], [0, -2.03, 0], [0.14, 0, -2.66]]}, {"site": "O3", "mean": -2.47, "tensor": [[-2.41, -0.28, 0.36], [-0.4, -2.67, 0.76], [0.38, 0.71, -2.33]]}, {"site": "O4", "mean": -2.57, "tensor": [[-2.24, 0.65, 0.27], [0.68, -2.85, -0.58], [0.34, -0.62, -2.63]]}], "infrared_active_frequencies_cm-1": [-61, 117, 119, 134, 144, 148, 151, 162, 219, 241, 250, 258, 278, 280, 293, 335, 340, 351, 361, 381, 399, 444, 470, 567, 569, 593, 702], "permittivity_that_each_adds": null, "other_optical_frequencies_cm-1": [], "highest_polar_longitudinal_frequency_cm-1": 715}, "ground_state": {"method": "r²SCAN+U", "program": "dft", "energy_above_hull_meV_per_atom": 61, "magnetic_order": "ferromagnetic"}, "notes_on_the_results": {"notes": ["The static permittivity is too unsure to count as a result. A vibration at Γ is imaginary, at 61i cm⁻¹, so in r²SCAN+U the crystal would distort, unless zero-point motion or heat holds it. The ions' response holds only at a minimum. Moving the atoms along the vibration at 61i cm⁻¹ would lower the space group to P1. From the electrons and the real vibrations alone, the static permittivity would be 18.0 along b, and from 18.4 to 19.9 in the plane of a and c, with a mean of 18.8. That leaves out a polar vibration that came out imaginary or at zero, so a real crystal's value may be far higher for a field along that vibration's dipole.", "The lowest optical vibration's kinetic energy is 72% O and 25% La, and the highest one's 100% O.", "By site, the lowest vibration's kinetic energy is 55% O1 and 25% La.", "Where the gap without exact exchange is narrow or closed, as it is here, HSE06's electronic permittivity can be far off.", "For comparison, the crystal was relaxed again and calculated wholly in PBEsol, with a U of 3.9 eV on Mn. Its volume there is 0.9% smaller. Its gap on the k-mesh is then 0.81 eV. That gives a mean electronic permittivity of 5.95 and no firm static one, with the lowest vibration at 69i cm⁻¹. That relaxation, and any run in PBEsol with phonons or Berry phases, count in this record's times, but not in its values.", "The remaining notes are on the crystal's structure and ground state.", "The gap depends on the magnetic order: on the k-points of the final runs in r²SCAN+U, an order with opposed spins at +3.3 meV per Mn has a gap about 0.4 eV wider than the given order's."]}, "run_times": {"this_property": ["r²SCAN+U finite-difference Γ-point phonons with their ground state (10 atoms, 180 k-points, spin-polarised): 4.1 min on 16 vCPUs (AMD EPYC).", "r²SCAN+U single point with Berry-phase polarisation, 37 runs (10 atoms, 7×7×7 k-mesh, spin-polarised): 12 to 31 s each on 16 vCPUs, summing to 13 min.", "HSE06 single point (10 atoms, 4×4×4 k-mesh, spin-polarised): 94 s on 16 vCPUs (AMD EPYC).", "HSE06 DFPT permittivity and Born charges with their ground state (10 atoms, 4×4×4 k-mesh, further k-points of its own for the field's response, spin-polarised): 2.9 min on 32 vCPUs (AMD EPYC).", "PBEsol+U single point, 6 runs (10 atoms, spin-polarised): from 7 s (48 k-points, light settings) to 30 s (300 k-points) on 4 vCPUs (AMD EPYC), summing to 98 s.", "PBEsol+U search for the lowest filling of the orbitals, 2 runs (10 atoms, 3×3×3 k-mesh, spin-polarised, light settings): 6 to 7 s each on 4 vCPUs (AMD EPYC).", "PBEsol+U relaxation (10 atoms, 5×5×5 k-mesh, spin-polarised, 6 steps): 16 s on 16 vCPUs (AMD EPYC).", "PBEsol+U single point with band energies, 2 runs (10 atoms, 300 k-points, spin-polarised): 14 s (bands at 42 k-points) and 35 s (bands at 273 k-points) on 16 vCPUs (AMD EPYC).", "PBEsol+U single point with band energies (10 atoms, 300 k-points, bands at 15 k-points, spin-polarised): 27 s on 4 vCPUs (AMD EPYC).", "PBEsol+U DFPT Γ-point phonons, permittivity and Born charges with their ground state (10 atoms, 180 k-points, further k-points of its own for the field's response, spin-polarised): 90 s on 16 vCPUs (AMD EPYC).", "Together these used 7.3 vCPU-hours."]}}